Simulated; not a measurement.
{"formula": "BaIr6Al12", "space_group": "R-3m", "property": "orbital make-up of the electronic states", "method": {"name": "r²SCAN, with Löwdin's projections of the states", "program": "our DFT code", "known_error": "In our tests on 61 crystals, our DFT code and VASP agreed within 0.05 eV on a centre and 1 point on a share nine times in ten, but another choice of orbitals often changes a share by 10 to 60% of itself, and typically moves a centre by 0.1 eV, or by 0.3 for an early metal's d and 0.7 for a metal's p."}, "notes": ["Our DFT code projects the states on free atoms' orbitals, made orthogonal by Löwdin's method, and our own script averages over energy, so counts and shares are approximate.", "A shell's centre is the mean energy of the middle 80% of its filled states, over all its element's atoms, and its marks are the means around their 10% and 90% points. Its count includes its share of the bonds, so a formally empty shell has one too.", "Energies are from the Fermi level, and states are counted down to −12 eV, or −17 for Ba 5p and Al 3p. A shell may have gaps between its marks, so its centre is a mean and needn't be a level. Weight in a distant band can pull a mark far out, and the centre too.", "Densities of states are of both spins, and are converged to about 5%, except beside narrow peaks and in dips. Those at the Fermi level are averaged over about 0.1 eV, so beside a steep edge they take in its tail.", "The rest of the states lies in shells that aren't named, such as most elements' outer s, or in no orbital, as between the atoms. Most metals' empty p shells aren't projected on, so their neighbours' counts and shares take in part of that weight.", "The empty d shell of Ba is projected on for the shares, and not for the counts.", "The d shell of Ba is wide enough to take in part of the neighbours' states, so its weight at the Fermi level can be too high.", "These states are calculated without spin–orbit coupling, which would split Ba 5p and Ir 5d."], "values": {"filled_shells": {"Ba 5p": {"electrons_per_atom": 5.9, "centre_eV": -13.69, "lower_mark_eV": -13.9, "upper_mark_eV": -12.8}, "Ir 5d": {"electrons_per_atom": 8.3, "centre_eV": -2.93, "lower_mark_eV": -5.0, "upper_mark_eV": -1.2}, "Al 3p": {"electrons_per_atom": 2.1, "centre_eV": -3.66, "lower_mark_eV": -7.8, "upper_mark_eV": -0.6}}, "states_at_the_fermi_level_per_eV_per_atom": 0.28, "mean_states_per_eV_per_atom_in_ranges_from_the_fermi_level": {"−1.5 to 0 eV": 0.53, "−0.3 to 0 eV": 0.43, "0 to 0.3 eV": 0.21, "0 to 1.5 eV": 0.17}, "shares_at_the_fermi_level_percent": {"Al 3p": 51, "Ir 5d": 27, "Ba 5d": 6, "the rest": 17}, "states_at_the_fermi_level_per_eV_per_atom_of_its_element": {"Ba 5d": 0.3, "Ir 5d": 0.24, "Al 3p": 0.23}}, "structure": {"cell": {"a": 11.493, "c": 8.56}, "sites": [["Ba", "3a", 0, 0, 0], ["Ir", "18h", 0.1362, 0.8638, 0.5973], ["Al", "18g", 0.379, 0, 0.5], ["Al", "18h", 0.0956, 0.9044, 0.3248]], "relaxed_in": "r²SCAN", "starting_structure": "a calculated one from the Alexandria database"}, "ground_state": {"method": "r²SCAN", "program": "our DFT code", "energy_above_hull_meV_per_atom": 32, "magnetic_order": "none"}, "notes_on_the_results": {"notes": ["Within 1.5 eV of the Fermi level the density of states, per eV and atom and averaged over about 0.1 eV, is highest (0.67) at −1.20 eV. Within 1.5 eV of the Fermi level it is lowest (0.077) at +1.15 eV."]}, "run_times": {"this_property": ["Our DFT code, r²SCAN single point with density of states, 2 runs (19 atoms, 6×6×6 k-mesh, 10×10×10 k-mesh for the density of states): 27 s each on 16 vCPUs (AMD EPYC).", "Of these, the runs added for the analysis of the shells (methods run: r²SCAN) used 7.2 vCPU-minutes.", "Of these, the runs added for the analysis of the Fermi level (methods run: r²SCAN) used 7.2 vCPU-minutes.", "A calculation may also rest on runs that weren't added for it."]}}